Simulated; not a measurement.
{"property": "hyperfine couplings of a paramagnetic defect, as ESR and ENDOR would see them", "host": "wurtzite GaN", "formula": "GaN", "defect": "Cd on a site of Ga next to Fe on a site of Ga", "symbol": "Cd_Ga–Fe_Ga", "charge": -1, "spin_S": "5/2", "method": "Every coupling is calculated by DFT, and not measured, in the plane-wave PAW program VASP 6.6.1 (a patched build), with the tensors as in Szász, Hornos, Marsman and Gali (Phys. Rev. B 88, 075202). Each is under its method's name: the screened hybrid HSE06; DD-PBE0, an unscreened hybrid with a share of 1/ε∞ = 0.184 of exact exchange (with ε∞ from r²SCAN in our DFT code); the meta-GGA r²SCAN; or the GGA PBEsol. With less exact exchange a trapped carrier tends to spread further. The cell has 156 sites, on r²SCAN's lattice from our DFT code, with the Γ point alone, a cutoff of 405 eV and the PAW files Cd_GW, Fe_pv, Ga_d_GW and N. The starting structure and the spin came from an earlier search over sites, shapes and spins, in r²SCAN and HSE06 in our DFT code. HSE06 relaxed it at that spin, aiming at forces under 0.05 eV/Å. Each method was then made self-consistent at that one structure and spin, from HSE06's orbitals. To show the one k-point's error, which is probably smaller in the hybrids, PBEsol was also run on a 2×2×2 Monkhorst–Pack mesh. The contact term includes VASP's perturbative term for the core's polarisation at Fe and N, which VASP finds with a GGA's potential in every method. It leaves out the frozen core's polarisation at Cd and Ga. No zero-field splitting is given, since this method can't give one for spins on heavier atoms or on separate anions. The calculation is scalar-relativistic, with no spin–orbit coupling, and so has no g shift and no orbital term. It has no vibrations either. Nuclear spins, moments and abundances are from EasySpin's table, after Stone (IAEA INDC(NDS)-0658 and 0650).", "lab_check": "For transition-metal guests' own nuclei, the method missed its check against 28 measured couplings: HSE06's median error in a coupling's size was 39%, with 8 within 30%. DD-PBE0's was 39%, r²SCAN's 51% and PBEsol's 48%. Even the 16 d³ and d⁵ ions of V to Fe, which have little orbital moment, were all too small in size in HSE06, by 30 to 57%. The 5 d⁷ and d⁸ ions of Co, Ni and Cu, whose orbital term is left out, were all too large, by 15 to 216%. For nuclei other than transition-metal guests' own, the method passed its check against 73 measured couplings of 45 centres: HSE06's median error in a coupling's size was 7%, with 65 within 30%. DD-PBE0's was 7%, r²SCAN's 10% and PBEsol's 19%. HSE06's median error in 16 measured quadrupole couplings' sizes was 8%, and 58 of 71 centres had the point group of their source's model. Signs weren't checked, and many of the measured values were read from abstracts or from others' tables. Another 8 measured centres have no finished calculation.", "known_error": "In tests in HSE06 on a few centres, the largest coupling of the atom with the most spin changed by up to 7% in a cell twice as large (5 centres, in SiC, AlN, Si₃N₄ and HfO₂), by up to 3% with a higher cutoff and finer grids (9 centres), and by under 1% when relaxed further (10). In the first two of those tests, weaker couplings changed by up to 11% and 6%. All of those were at the Γ point. For five more centres in smaller cells of InGaZnO₄, In₂O₃ and ZnO, three of them at a mean-value point, the higher cutoff and finer grids changed none by over 4%. In narrower gaps the spin reaches further, and the errors are larger: for Se⁺ in Si, in PBEsol, 512 sites on a mesh changed the nearest Si's coupling by about 20%, and a weaker one by over a factor of two. Each PAW file was tested on a few small radicals or free ions, against all-electron X2C in PySCF in the same functional, with the coupling's operator by our own code. Each isotope below has VASP's error in a for the worst test with s-like spin, and for the worst with pure p or d spin, whose a comes from polarisation alone, where there was such a test. Those errors are percentages of the all-electron HSE06 value, and a positive one lies on the side away from zero. With p or d spin, much of r²SCAN's and PBEsol's difference from HSE06 in a is this error in the core's treatment, so b and the atoms' spins compare the functionals more fairly. The field gradients weren't tested in that way. Quadrupole couplings of B, Zn, Ga, Ge and In may be somewhat off. Searching 61 defects again, with three times the random moves, found a lower state at 7 of their 183 stable charges (4%).", "definitions": "Couplings are for H = S·A·I, with the state's whole spin S, and include the sign of the isotope's magnetic moment. The isotropic part a is the contact term. The axial part b is half of the dipolar principal value of largest size, so an axial tensor has a + 2b along its axis and a − b across it. At g = 2, 28.0 MHz splits a line by 1 mT. Vzz is the electric field gradient's principal value of largest size, and η is |Vxx − Vyy|/|Vzz|. In the methods other than HSE06, b and Vzz are from the principal values whose axes lie nearest to HSE06's. An atom's spin is the net spin, in electrons, of all the space that is nearer to it than to any other atom, so a vacancy's is shared among its neighbours. The parts by angular momentum are those within its PAW sphere, which misses much of a diffuse orbital and can take in some of a neighbour's. Places are in Å from the defect's middle. They and the axes are in the Cartesian frame of the primitive cell below. A small v is a vacancy.", "notes": ["Spin lies in the d shell of Fe. Except in high-spin d⁵ and octahedral d³, the missing orbital term can change its couplings by up to a factor of three, or even their sign."], "structure_in_HSE06": {"in_words": "One Cd lies on a 4-fold site of Ga, with 4 N at 2.17 to 2.19 Å. One Fe lies on a 4-fold site of Ga, with 4 N at 1.90 to 1.99 Å. Those two atoms are 3.19 Å apart.", "atoms_as_element_x_y_z_spin": ["Cd 0.80 -0.46 1.30 0.01", "Fe -0.80 0.46 -1.30 4.11", "N -0.99 0.57 0.59 0.22", "N -0.78 2.33 -1.94 0.15", "N -2.41 -0.48 -1.94 0.15", "N 0.84 -0.48 -1.92 0.14", "N 2.59 0.56 0.60 0.00", "N 0.81 -2.52 0.59 0.00", "N 0.80 -0.46 3.48 0.01"]}, "spin_on_all_atoms_by_element": {"HSE06": {"Cd": 0.01, "Fe": 4.11, "Ga": 0.1, "N": 0.77}, "DD-PBE0": {"Cd": 0.01, "Fe": 4.05, "Ga": 0.12, "N": 0.82}, "r²SCAN": {"Cd": 0.01, "Fe": 3.97, "Ga": 0.12, "N": 0.89}, "PBEsol": {"Cd": 0.02, "Fe": 3.8, "Ga": 0.17, "N": 1.0}, "PBEsol on the mesh": {"Cd": 0.02, "Fe": 3.8, "Ga": 0.18, "N": 1.0}}, "isotopes": {"⁵⁷Fe": {"I": "1/2", "γ/2π_MHz/T": 1.379, "natural_abundance_percent": 2.119, "tests_on_radicals": {"with pure d spin": {"all_electron_a_in_HSE06_MHz": -40.0, "VASP's_error_percent": {"HSE06": -3, "r²SCAN": 23, "PBEsol": 2}}}}, "¹¹¹Cd": {"I": "1/2", "γ/2π_MHz/T": -9.069, "natural_abundance_percent": 12.8, "tests_on_radicals": {"with s-like spin": {"all_electron_a_in_HSE06_MHz": -3658, "VASP's_error_percent": {"HSE06": -2, "r²SCAN": -4, "PBEsol": 2}}, "VASP's_error_in_b_in_HSE06_percent": 3}}, "⁶⁹Ga": {"I": "3/2", "γ/2π_MHz/T": 10.248, "Q_barn": 0.171, "natural_abundance_percent": 60.108, "tests_on_radicals": {"with s-like spin": {"all_electron_a_in_HSE06_MHz": 1783, "VASP's_error_percent": {"HSE06": -1, "r²SCAN": -3, "PBEsol": 0}}, "with pure p spin": {"all_electron_a_in_HSE06_MHz": -310, "VASP's_error_percent": {"HSE06": 22, "r²SCAN": 31, "PBEsol": 5}}, "VASP's_error_in_b_in_HSE06_percent": -2}}, "¹⁴N": {"I": "1", "γ/2π_MHz/T": 3.078, "Q_barn": 0.02044, "natural_abundance_percent": 99.632, "tests_on_radicals": {"with s-like spin": {"all_electron_a_in_HSE06_MHz": 127, "VASP's_error_percent": {"HSE06": 2, "r²SCAN": 13, "PBEsol": 5}}, "with pure p spin": {"all_electron_a_in_HSE06_MHz": 26.2, "VASP's_error_percent": {"HSE06": 6, "r²SCAN": 67, "PBEsol": 22}}, "VASP's_error_in_b_in_HSE06_percent": 3}}}, "about_the_shells": "No symmetry was imposed on the runs. The approximate point group has those of the crystal's operations that keep the nearby atoms within 0.07 Å (0.2 Å in a flexible network, if its bonds match), and the main spins and their couplings within 15%, in HSE06 or on a mesh if one was run. Spins and tensors are averaged over it, since the supercell and its k-point often have less symmetry than the defect. Where they split like nuclei by more than that, the group found is too low. A shell is the nuclei of one element that lie about as far from the defect's middle and whose principal values match within about 5% of the largest, by symmetry or by chance. Its values are their mean, and its place, neighbours and axis are those of one of them. Only the defect's own atoms, those with the most spin and the most strongly coupled are given, and none that lies nearly as close to the defect's image in the next cell. The values are for one frozen structure, whose spin can be gathered on fewer atoms than ESR finds. A real centre that hops or tunnels between like distortions shows their average, and one on another of the host's sites may differ.", "approximate_point_group": "Cs", "shells": [{"nucleus": "⁵⁷Fe", "count": 1, "role": "the defect's own and the one with the most spin in HSE06", "place_Å": "-0.80 0.46 -1.30", "neighbours": "4 N at 1.90 to 1.99 Å", "spin_on_each_atom": {"HSE06": 4.114, "DD-PBE0": 4.046, "r²SCAN": 3.97, "PBEsol": 3.802, "PBEsol on the mesh": 3.803}, "spin_in_its_sphere_in_HSE06": {"s": 0.017, "p": 0.09, "d": 3.917}, "isotropic_a_MHz": {"HSE06": -15.2, "DD-PBE0": -14.4, "r²SCAN": -10.7, "PBEsol": -11.1, "PBEsol on the mesh": -11.1}, "core's_part_of_a_in_HSE06_MHz": -27.2, "axial_b_MHz": {"HSE06": -0.21, "DD-PBE0": -0.22, "r²SCAN": -0.22, "PBEsol": -0.25, "PBEsol on the mesh": -0.25}, "principal_values_in_HSE06_MHz": [-15.6, -15.0, -15.0], "axis_of_b_in_HSE06": "0.83 -0.48 -0.28"}, {"nucleus": "¹¹¹Cd", "count": 1, "role": "the defect's own", "place_Å": "0.80 -0.46 1.30", "from_the_nearest_atom_with_the_most_spin_Å": 3.19, "neighbours": "4 N at 2.17 to 2.19 Å", "spin_on_each_atom": {"HSE06": 0.01, "DD-PBE0": 0.012, "r²SCAN": 0.013, "PBEsol": 0.02, "PBEsol on the mesh": 0.02}, "spin_in_its_sphere_in_HSE06": {"s": 0.001, "p": 0.005, "d": 0.006, "f": 0.001}, "isotropic_a_MHz": {"HSE06": -3.36, "DD-PBE0": -4.47, "r²SCAN": -4.41, "PBEsol": -9.54, "PBEsol on the mesh": -9.91}, "axial_b_MHz": {"HSE06": -1.67, "DD-PBE0": -1.85, "r²SCAN": -1.91, "PBEsol": -2.51, "PBEsol on the mesh": -2.51}, "principal_values_in_HSE06_MHz": [-6.7, -2.42, -0.96], "axis_of_b_in_HSE06": "0.85 -0.49 0.21"}, {"nucleus": "⁶⁹Ga", "count": 2, "place_Å": "-0.81 2.32 1.31", "from_the_nearest_atom_with_the_most_spin_Å": 3.2, "neighbours": "4 N at 1.90 to 1.96 Å", "spin_on_each_atom": {"HSE06": 0.014, "DD-PBE0": 0.015, "r²SCAN": 0.016, "PBEsol": 0.02, "PBEsol on the mesh": 0.021}, "spin_in_its_sphere_in_HSE06": {"s": 0.003, "p": 0.008, "d": 0.005}, "isotropic_a_MHz": {"HSE06": 8.94, "DD-PBE0": 9.91, "r²SCAN": 10.8, "PBEsol": 13.7, "PBEsol on the mesh": 14.3}, "axial_b_MHz": {"HSE06": 1.4, "DD-PBE0": 1.48, "r²SCAN": 1.52, "PBEsol": 1.77, "PBEsol on the mesh": 1.75}, "principal_values_in_HSE06_MHz": [11.7, 7.86, 7.23], "axis_of_b_in_HSE06": "0.08 0.93 0.36", "quadrupole_coupling_eQVzz/h_MHz": {"HSE06": -10.8, "DD-PBE0": -10.5, "r²SCAN": -10.2, "PBEsol": -9.51, "PBEsol on the mesh": -9.53}, "η_in_HSE06": 0.38}, {"nucleus": "⁶⁹Ga", "count": 2, "place_Å": "-0.78 2.30 -3.88", "from_the_nearest_atom_with_the_most_spin_Å": 3.17, "neighbours": "4 N at 1.94 to 1.95 Å", "spin_on_each_atom": {"HSE06": 0.008, "DD-PBE0": 0.009, "r²SCAN": 0.009, "PBEsol": 0.012, "PBEsol on the mesh": 0.012}, "spin_in_its_sphere_in_HSE06": {"s": 0.002, "p": 0.004, "d": 0.003}, "isotropic_a_MHz": {"HSE06": 6.33, "DD-PBE0": 7.04, "r²SCAN": 7.48, "PBEsol": 10.2, "PBEsol on the mesh": 10.3}, "axial_b_MHz": {"HSE06": 0.87, "DD-PBE0": 0.92, "r²SCAN": 0.9, "PBEsol": 1.07, "PBEsol on the mesh": 1.07}, "principal_values_in_HSE06_MHz": [8.07, 5.85, 5.06], "axis_of_b_in_HSE06": "-0.01 -0.11 0.99", "quadrupole_coupling_eQVzz/h_MHz": {"HSE06": 1.25, "DD-PBE0": 1.35, "r²SCAN": 1.5, "PBEsol": 1.75, "PBEsol on the mesh": 1.82}, "η_in_HSE06": 0.76}, {"nucleus": "¹⁴N", "count": 1, "place_Å": "-0.99 0.57 0.59", "from_the_nearest_atom_with_the_most_spin_Å": 1.9, "neighbours": "1 Fe at 1.90 Å, 2 Ga at 1.90 Å and 1 Cd at 2.19 Å", "spin_on_each_atom": {"HSE06": 0.22, "DD-PBE0": 0.232, "r²SCAN": 0.245, "PBEsol": 0.267, "PBEsol on the mesh": 0.265}, "spin_in_its_sphere_in_HSE06": {"s": 0.012, "p": 0.137}, "isotropic_a_MHz": {"HSE06": 6.13, "DD-PBE0": 5.98, "r²SCAN": 7.7, "PBEsol": 5.47, "PBEsol on the mesh": 5.5}, "core's_part_of_a_in_HSE06_MHz": -2.09, "axial_b_MHz": {"HSE06": 0.81, "DD-PBE0": 0.81, "r²SCAN": 0.8, "PBEsol": 0.72, "PBEsol on the mesh": 0.71}, "principal_values_in_HSE06_MHz": [7.75, 6.0, 4.63], "quadrupole_coupling_eQVzz/h_MHz": {"HSE06": 0.66, "DD-PBE0": 0.65, "r²SCAN": 0.66, "PBEsol": 0.6, "PBEsol on the mesh": 0.6}, "η_in_HSE06": 0.57}, {"nucleus": "⁶⁹Ga", "count": 2, "place_Å": "2.43 0.46 -1.30", "from_the_nearest_atom_with_the_most_spin_Å": 3.24, "neighbours": "4 N at 1.90 to 1.95 Å", "spin_on_each_atom": {"HSE06": 0.008, "DD-PBE0": 0.009, "r²SCAN": 0.01, "PBEsol": 0.013, "PBEsol on the mesh": 0.013}, "spin_in_its_sphere_in_HSE06": {"s": 0.002, "p": 0.004, "d": 0.003}, "isotropic_a_MHz": {"HSE06": 5.8, "DD-PBE0": 6.47, "r²SCAN": 6.96, "PBEsol": 9.25, "PBEsol on the mesh": 9.82}, "axial_b_MHz": {"HSE06": 0.85, "DD-PBE0": 0.89, "r²SCAN": 0.89, "PBEsol": 1.03, "PBEsol on the mesh": 1.02}, "principal_values_in_HSE06_MHz": [7.49, 5.32, 4.58], "axis_of_b_in_HSE06": "0.89 0.36 0.27", "quadrupole_coupling_eQVzz/h_MHz": {"HSE06": -11.7, "DD-PBE0": -11.6, "r²SCAN": -11.3, "PBEsol": -11.3, "PBEsol on the mesh": -11.2}, "η_in_HSE06": 0.29}, {"nucleus": "⁶⁹Ga", "count": 2, "place_Å": "0.81 3.21 -1.28", "from_the_nearest_atom_with_the_most_spin_Å": 3.19, "neighbours": "4 N at 1.94 to 1.95 Å", "spin_on_each_atom": {"HSE06": 0.009, "DD-PBE0": 0.009, "r²SCAN": 0.01, "PBEsol": 0.014, "PBEsol on the mesh": 0.014}, "spin_in_its_sphere_in_HSE06": {"s": 0.002, "p": 0.004, "d": 0.004}, "isotropic_a_MHz": {"HSE06": 5.69, "DD-PBE0": 6.39, "r²SCAN": 6.68, "PBEsol": 9.19, "PBEsol on the mesh": 10.3}, "axial_b_MHz": {"HSE06": 0.89, "DD-PBE0": 0.94, "r²SCAN": 0.95, "PBEsol": 1.11, "PBEsol on the mesh": 1.09}, "principal_values_in_HSE06_MHz": [7.47, 5.21, 4.38], "axis_of_b_in_HSE06": "0.78 0.55 0.30", "quadrupole_coupling_eQVzz/h_MHz": {"HSE06": -2.22, "DD-PBE0": -2.22, "r²SCAN": -2.29, "PBEsol": -2.29, "PBEsol on the mesh": -2.3}, "η_in_HSE06": 0.64}, {"nucleus": "⁶⁹Ga", "count": 2, "place_Å": "-2.38 3.22 -1.28", "from_the_nearest_atom_with_the_most_spin_Å": 3.17, "neighbours": "4 N at 1.94 to 1.95 Å", "spin_on_each_atom": {"HSE06": 0.007, "DD-PBE0": 0.008, "r²SCAN": 0.009, "PBEsol": 0.012, "PBEsol on the mesh": 0.013}, "spin_in_its_sphere_in_HSE06": {"s": 0.002, "p": 0.004, "d": 0.003}, "isotropic_a_MHz": {"HSE06": 5.75, "DD-PBE0": 6.49, "r²SCAN": 6.82, "PBEsol": 9.5, "PBEsol on the mesh": 10.5}, "axial_b_MHz": {"HSE06": 0.83, "DD-PBE0": 0.87, "r²SCAN": 0.87, "PBEsol": 1.03, "PBEsol on the mesh": 1.01}, "principal_values_in_HSE06_MHz": [7.41, 5.3, 4.53], "axis_of_b_in_HSE06": "0.76 -0.59 -0.28", "quadrupole_coupling_eQVzz/h_MHz": {"HSE06": 2.52, "DD-PBE0": 2.51, "r²SCAN": 2.5, "PBEsol": 2.44, "PBEsol on the mesh": 2.52}, "η_in_HSE06": 0.81}], "agreement_between_methods": {"about": "Each is against HSE06. The overlap is 1 − Σ|s − s′|/Σ(|s| + |s′|) over all atoms, and is 1 where their spins are the same. The counts and the mean are over the shells above that have a principal value of 5 MHz or more in HSE06, and the mean is of the changes' sizes, in the principal value whose axis lies nearest to that of HSE06's largest.", "DD-PBE0": {"overlap_of_the_atoms'_spins": 0.99, "shells_with_the_same_sign_of_a": "8 of 8", "same_strongest_shell": true, "mean_change_in_the_largest_principal_value_percent": 10}, "r²SCAN": {"overlap_of_the_atoms'_spins": 0.97, "shells_with_the_same_sign_of_a": "8 of 8", "same_strongest_shell": false, "mean_change_in_the_largest_principal_value_percent": 19}, "PBEsol": {"overlap_of_the_atoms'_spins": 0.94, "shells_with_the_same_sign_of_a": "8 of 8", "same_strongest_shell": false, "mean_change_in_the_largest_principal_value_percent": 52}}, "host_crystal": {"space_group": "P6_3mc", "primitive_cell_Å": ["3.1839 0.0000 0.0000", "-1.5920 2.7574 0.0000", "0.0000 0.0000 5.1846"], "supercell_matrix": [[3, -1, 1], [-2, -3, 2], [1, -2, -2]], "nearest_image_Å": 12.6}, "run_times": ["a rough start in PBEsol or PBEsol+U, an HSE06 relaxation, and the couplings in HSE06 and then in the three other methods, and in PBEsol on a mesh, in VASP (156 atoms): 7,039 s on 32 vCPUs (Intel Xeon)."]}